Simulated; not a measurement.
{"formula": "MgCO3", "space_group": "R-3c", "property": "point defect", "of": {"defect": "N on O's site"}, "method": {"name": "r²SCAN supercell at one k-point, searched from several starting structures in PBEsol, corrected for its size, and set against HSE06's band edges", "program": "VASP 6.6.1, with our DFT code for the band edges and the permittivity, and pydefect 0.10.1 for the correction", "known_error": "Twenty-four acceptors' levels were 0.26 eV from measured ones on average, and mostly too deep; formation energies were 0.5 eV off for Schottky and Frenkel pairs, nearly all in halides, and a like calculation of neutral oxygen vacancies was 0.8 eV off."}, "notes": ["Charges from +1 to −1 were calculated, in a supercell of 110 atoms whose images lie 10.3 Å apart. There, at one mean-value k-point, away from Γ, VASP relaxed eight defect structures with PBEsol, and then, with r²SCAN, the best at each charge that the defect held. A relaxation stops, often at its first step in the second functional, once it is predicted to gain under 4 meV more in the first or 8 meV in the second, and that gain is counted. One that runs out of steps may have up to 50 meV left. The size correction (after Kumagai and Oba) uses a static permittivity of 5.5 to 7.1 by axis.", "The remaining notes are on the crystal's structure and ground state.", "The gap in r²SCAN is typically 20 to 30% too narrow, by our tests."], "caution": "Some of these results are doubtful; see the notes after them.", "structure": {"cell": {"a": 4.636, "c": 14.949}, "sites": [["Mg", "6b", 0, 0, 0], ["C", "6a", 0, 0, 0.25], ["O", "18e", 0.277, 0, 0.25]], "relaxed_in": "r²SCAN", "starting_structure": "a measured one from the Crystallography Open Database"}, "values": {"host_band_gap_eV": 7.16, "stable_charges": [0, -1], "further_charges_may_be_stable": true, "transition_levels": [{"charges": "0/-1", "above_valence_band_eV": 3.58, "below_conduction_band_eV": 3.58}], "formation_energy_with_fermi_level_at_valence_band_top_eV": {"0": 2.88, "-1": 6.46}, "formation_energy_with_fermi_level_in_mid_gap_eV": 2.88, "growth_for_these_energies": {"favours_the_defect": "most", "chemical_potentials_from_elements_at_0_K_eV": {"N": -1.03, "O": -2.55}, "in_equilibrium_with": ["elemental C", "N₂ gas at 1000 K and 1 bar", "solid MgO from the Materials Project"]}, "unpaired_electrons": {"0": 1, "-1": 0}, "capture_of_a_carrier": {"charge_before": 0, "captures": "electron", "zero_phonon_line_eV": 3.58, "relaxation_energy_eV": 1.38, "mean_phonon_energy_meV": 112, "huang_rhys_factor": 12.4, "classical_barrier_to_nonradiative_capture_eV": 0.88, "emission_peak_if_radiative_eV": 2.2, "emission_width_at_300_K_eV": 0.94}}, "ground_state": {"method": "r²SCAN", "program": "our DFT code", "energy_above_hull_meV_per_atom": 0, "magnetic_order": "none"}, "notes_on_the_results": {"notes": ["Aligned by the mean electrostatic potential, HSE06's valence-band top lies 0.94 eV below r²SCAN's, and its conduction-band bottom 0.44 eV above r²SCAN's, whose gap is 5.78 eV with the supercell's settings. Unless it is said below, a deep level stays put while those edges move, so its depth changes by that edge's shift.", "At a charge of −1, it has 1 C at 1.27 Å and 2 Mg at 2.02 Å, where O had 1 C at 1.28 Å and 2 Mg at 2.10 Å. At a charge of 0, with one unpaired electron and 75% of the atoms' spin on one N, it has 1 C at 1.31 Å, where O had 1 C at 1.28 Å. At a charge of +1, it has 1 C at 1.31 Å, where O had 1 C at 1.28 Å.", "At a charge of 0 the defect can capture an electron from the conduction-band bottom, which frees 3.58 eV. The atoms then move, by 1.7 amu^½ Å in mass-weighted distance, and give 1.38 eV to phonons, so the emission peaks at 2.20 eV. Of that relaxation, 0.45 eV is the correction for the cell's size, mostly for the ions' polarisation beyond it. The motion and its forces are only those within the cell. By the forces that set off that motion, the phonons' mean energy is 112 meV, and so the Huang–Rhys factor is 12. That makes the band 0.93 eV wide at half its height in the cold, and 0.94 eV at 300 K. The two states' parabolas cross 0.88 eV up, which is the classical barrier to capture without light. Any error in HSE06's gap passes into these energies. Stiff modes rule the phonons' mean energy, so the Huang–Rhys factor is a lower bound. The electron is taken from its band's edge, though by this method it first traps itself in this crystal, by 1.32 eV, which would lower the zero-phonon line by as much. In our tests in GaN, this method's emission peaks were 0.15 to 0.9 eV too low.", "At a charge of +1, but for the move of the valence-band top to HSE06's, holes are bound hardly more deeply than in the perfect crystal, if at all, and may lie on the host. So that charge isn't counted. Whether a charge more positive than 0 is stable isn't known, since that turns on an energy that this method can't give.", "These numbers aren't settled, and are only for information. With the Fermi level at the valence-band top, the formation energy came out at 2.47 eV at a charge of +1. Counted from the valence-band top, the runs put the level (+1/0) at 0.40 eV.", "N₂ and O₂ are taken as no richer than at 1000 K and 1 bar, and all else is at 0 K. With the Fermi level less than 0.71 eV below the conduction-band bottom its energy is below zero, so it would form until it had pushed the Fermi level back.", "Only the nearest neighbours are listed, so longer bonds may be left out. HSE06 often makes so wide a gap too narrow, by a few tenths of an eV or, in the widest, by over 2 eV, so levels may lie further from one edge or both than is given, and one just inside the true gap may be missed. The edges' error also passes into the formation energies of charged states, and of those with a shallow or localised carrier.", "The remaining notes are on the crystal's structure and ground state.", "Learned potentials relaxed some other structures of this formula and put them higher, and DFT didn't calculate them, so one may still be lower."]}, "run_times": {"this_property": ["Our DFT code, r²SCAN single point (10 atoms, 100 k-points): 6 s on 4 vCPUs (AMD EPYC).", "Our DFT code, HSE06 single point with band energies (10 atoms, 4×4×4 k-mesh, bands at 4 k-points): 15 s on 16 vCPUs (AMD EPYC).", "Our DFT code, r²SCAN single point with band energies (10 atoms, 200 k-points, bands at 4 k-points): 4 s on 4 vCPUs (AMD EPYC).", "Our DFT code, r²SCAN DFPT Γ-point phonons, permittivity and Born charges with their ground state (10 atoms, 100 k-points, further k-points of its own for the field's response): 9 s on 16 vCPUs (AMD EPYC).", "pydefect, finite-size charge corrections, 10 runs: 2 to 4 s each on 4 vCPUs (AMD EPYC), summing to 31 s.", "Its runs, timed or not, include those on the perfect crystal, and any on an element, but not those behind its hull of competing phases."]}}